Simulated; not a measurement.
{"formula": "K2TeI6", "space_group": "P2_1/c", "property": "refractive index and optical absorption", "method": {"name": "r²SCAN with spin–orbit coupling, by independent particles, with the shift that would give HSE06's gap without the coupling, and without excitons, local fields or phonons", "program": "dft", "known_error": "In our tests it missed 15 measured gaps of compounds of Tl, Pb or Bi by 0.4 eV on average, mostly too low, and eight refractive indices were 4% too high."}, "notes": ["Each transition is smeared by 0.1 eV, which limits how well an onset is placed.", "The onsets share the error of HSE06's gap. In our tests on 150 semiconductors to which it gave 1 to 4 eV, HSE06 missed the measured gap by 0.3 eV on average, and was up to about 1 eV too narrow in ionic ones.", "The remaining notes are on the crystal's structure and ground state.", "The gap of a halide in r²SCAN+rVV10 is typically 25 to 35% too narrow, by our tests.", "With spin–orbit coupling a gap in r²SCAN+rVV10 is usually too narrow, so it needn't be nearer the real one than the gap without."], "caution": "Some of these results are doubtful; see the notes after them.", "values": {"refractive_index_at_long_wavelengths": 2.55, "electronic_permittivity": 6.51, "refractive_index_at_589_nm": 3.47, "refractive_index_at_589_nm_by_polarisation": {"along b": 3.43, "nearly perpendicular to the bc plane": 3.43, "at 5° from c": 3.56}, "birefringence_at_long_wavelengths": 0.026, "birefringence_at_589_nm": 0.124, "abbe_number": null, "onset_of_direct_absorption_at_1_per_μm_eV": 2.05, "onset_above_band_gap_eV": 0.13, "onset_of_direct_absorption_at_10_per_μm_eV": 2.23, "direct_absorption_at_589_nm_per_μm": 2.2, "efficiency_of_an_ideal_solar_cell_0.5_μm_thick_by_direct_absorption_percent": 20.2}, "structure": {"cell": {"a": 7.889, "b": 8.269, "c": 13.759, "beta": 124.45}, "sites": [["K", "4e", 0.2818, 0.0854, 0.7532], ["Te", "2a", 0, 0, 0], ["I", "4e", 0.1636, 0.0047, 0.2533], ["I", "4e", 0.2307, 0.6976, 0.0382], ["I", "4e", 0.3529, 0.1968, 0.0466]], "relaxed_in": "r²SCAN+rVV10", "starting_structure": "a calculated one from the Materials Project"}, "ground_state": {"method": "r²SCAN+rVV10", "program": "dft", "energy_above_hull_meV_per_atom": 0, "magnetic_order": "none"}, "notes_on_the_results": {"notes": ["Every transition is moved up by 0.37 eV, which without the coupling would make the least direct gap 2.42 eV, as in HSE06. The coupling narrows r²SCAN's least direct gap by 0.41 eV, to 1.64 eV, which the shift makes 2.01 eV. It narrows r²SCAN's band gap by 0.25 eV, and the same change turns the 2.17 eV in HSE06 into 1.92 eV.", "The absorption at 589 nm is rough: near that height above the edge, a sum on this k-mesh without the coupling is up to 60% off the converged absorption. The absorption that is given below without the coupling is the converged one.", "Some polarisation reaches 1 per μm at 2.02 eV, and at 2.11 eV all of them do, a spread of 0.09 eV. The first polarisation lies at 14° from c and the last nearly perpendicular to the bc plane, 86° apart.", "Up to 9 eV, the mean ε₂, smoothed by 0.1 eV, has peaks of 7.8 at 2.4 eV, 11 at 3.0 eV, 1.2 at 5.3 eV and 6.0 at 7.8 eV.", "Light of 589 nm lies above the direct gap, so the index there is the real part of a complex one, which we haven't tested and which can change fast with the wavelength. The mean index doesn't rise from 656 nm to 486, where it is 3.08 and 2.92, so it has no Abbe number.", "Sunlight (AM1.5G) offers 16.5 mA/cm² above the band gap of 1.92 eV, of which a film 500 nm thick on a mirror, with no reflection at its front, absorbs 13.6 by direct transitions. With only the radiative loss of a perfect absorber with that gap, a film's efficiency would be 20.2%.", "Without the coupling, by the same functional and shift, absorption would reach 1 per μm at 2.42 eV, which is 0.25 eV above its band gap of 2.17 eV; the index at 589 nm would be 3.06; a film's efficiency would be 12.1%.", "The remaining notes are on the crystal's structure and ground state.", "Only estimates put some other structures of this formula higher, so one may still be lower. They rest partly on a stored DFT result in the DFT code's r²SCAN, shifted by a fit to the scale of the DFT code's r²SCAN+rVV10, and partly on a structure that a learned potential relaxed, and DFT didn't.", "The ground state's band edges weren't searched for again with spin–orbit coupling, so its gap with that may be too wide."]}, "run_times": {"this_property": ["r²SCAN single point (18 atoms, 18 k-points): 20 s on 4 vCPUs (AMD EPYC).", "r²SCAN single point (18 atoms, 60 k-points): 16 s on 16 vCPUs (AMD EPYC).", "r²SCAN single point with band energies, 5 runs (18 atoms, 18 k-points): from 10 s (bands at 10 k-points) to 25 s (bands at 56 k-points) on 16 vCPUs (AMD EPYC), summing to 77 s.", "HSE06 single point with band energies (18 atoms, 18 k-points, bands at 7 k-points): 42 s on 32 vCPUs (AMD EPYC).", "r²SCAN+SOC single point with band energies (18 atoms, 18 k-points, with a search for the band edges over many further k-points): 32 s on 16 vCPUs (AMD EPYC).", "r²SCAN+SOC single point with independent-particle optics (18 atoms, 24 k-points, 192-point k-mesh for the optics, 518 bands): 8.2 min on 16 vCPUs (AMD EPYC).", "r²SCAN single point with independent-particle optics (18 atoms, 24 k-points, 192-point k-mesh for the optics, 259 bands): 75 s on 16 vCPUs (AMD EPYC).", "r²SCAN single point with independent-particle optics (18 atoms, 24 k-points, 12-point k-mesh for the optics, 259 bands, k·p interpolation between the k-points): 2.6 min on 4 vCPUs (AMD EPYC).", "Together these used 3.6 vCPU-hours."]}}